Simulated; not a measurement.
{"formula": "MnCl4", "space_group": "P2/c", "property": "band gap", "method": {"name": "HSE06, without phonons or spin–orbit coupling", "program": "dft", "known_error": "In our tests on 44 magnetic insulators of 3d metals, HSE06 missed the measured gap, mostly an edge of absorption, by 0.7 eV on average, and was usually too wide."}, "notes": ["The least direct gap is taken within one spin.", "Coordinates of k are in the reciprocal axes of the conventional cell.", "The remaining notes are on the crystal's structure and ground state.", "r²SCAN+U+rVV10 can choose the wrong magnetic order, or give one to a crystal that really has none."], "structure": {"cell": {"a": 5.944, "b": 6.913, "c": 5.868, "beta": 108.48}, "sites": [["Mn", "2e", 0, 0.1388, 0.25], ["Cl", "4g", 0.226, 0.115, 0.9975], ["Cl", "4g", 0.244, 0.354, 0.4665]], "relaxed_in": "r²SCAN+U+rVV10 (U = 1.7 eV on Mn)", "starting_structure": "a calculated one, made by putting other elements into a structure from the Materials Project or the Crystallography Open Database and relaxing it with the learned potential PET-OMat"}, "values": {"band_gap_eV": 1.61, "gap_type": "between opposite spins", "valence_top_at": "Γ", "conduction_bottom_at": "zone-boundary point k = (0.5, 0, 0)", "least_direct_gap_eV": 1.75, "least_direct_gap_at": "zone-boundary point k = (0.5, 0, 0)", "sizes_of_the_largest_moments_within_atomic_spheres_μB": {"Mn": 3.07}}, "ground_state": {"method": "r²SCAN+U+rVV10", "program": "dft", "energy_above_hull_meV_per_atom": 67, "band_gap_eV": 0.71, "magnetic_order": "ferromagnetic"}, "notes_on_the_results": {"notes": ["The valence top is in the minority spin, and the conduction bottom in the other."]}, "run_times": {"this_property": ["HSE06 single point with band energies (10 atoms, 36 k-points, bands at 13 k-points, spin-polarised): 31 s on 16 vCPUs (AMD EPYC)."]}}